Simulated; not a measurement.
{"formula": "Zr8Co2Pd", "space_group": "C2/m", "property": "magnetic ground state among collinear orders", "method": {"name": "r²SCAN", "program": "dft", "known_error": "On metals of V to Ni other than oxides and halides in our tests, it told rightly whether a magnet has a net moment or is an antiferromagnet in 82 of 96, made strong magnets' net moments 14% too large on average, and gave moments to 13 of 22 that have no magnetic order. Its competing phases and elements may have used any of our builds. Put on one zero, their energies agreed within 0.13 meV per atom in nine of ten, but about one magnetic run in fifty ended in another state."}, "notes": ["r²SCAN puts the magnetic metals Cr, Fe and Co too low in energy beside many of their compounds, so one that has been made can seem unstable, most of all where that element is among its competing phases."], "values": {"magnetic_order": "none", "kind_of_order_is_decided_in_this_method": true, "net_moment_μB_per_formula_unit": 0.0}, "structure": {"cell": {"a": 16.806, "b": 4.626, "c": 6.067, "beta": 110.68}, "sites": [["Zr", "4i", 0.0936, 0, 0.4816], ["Zr", "4i", 0.1788, 0, 0.012], ["Zr", "4i", 0.2999, 0, 0.6525], ["Zr", "4i", 0.4675, 0, 0.2284], ["Co", "4i", 0.3313, 0, 0.264], ["Pd", "2a", 0, 0, 0]], "relaxed_in": "r²SCAN", "starting_structure": "a calculated one from the Alexandria database"}, "ground_state": {"method": "r²SCAN", "program": "dft", "energy_above_hull_meV_per_atom": 84}, "notes_on_the_results": {"notes": ["No lower state came from starting with parallel or opposed spins."]}}